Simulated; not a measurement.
{"film": "amorphous Al₂SiO₅", "gas": "H₂O", "bond": "Si–O", "reaction": "Si–O + H₂O → Si–OH + H–O", "method": "Plane-wave PAW DFT in VASP 6.6.1, at Γ, in fixed periodic cells with one molecule and no spin. The learned potential PET-MAD, with D3(BJ), proposed paths from each bond's roomiest sides, chose the bonds that DFT repeats, and chose the optimiser's steps. r²SCAN+rVV10 converged every minimum and saddle on its own forces at 400 eV, and relaxed down both sides of each saddle. Vibrations, and the energies that an outcome or a doubt quotes, are also at those settings. The other energies are single points at those structures, at 600 eV and with harder PAW datasets for most non-metals, in r²SCAN+rVV10, r²SCAN, rev-vdW-DF2 and PBE0-D3(BJ), of which the last three may prefer other structures. The top and the products were also tried as a triplet and with opposed spins, in r²SCAN+rVV10.", "cells": "The film is modelled by 6 periodic cells, with no surface, which were chosen from 8 for a low energy, a wide gap and few dangling bonds. First the learned potential PET-MAD-S 1.6 quenched them from the melt at a median of about 70 K/ps, with springs to keep hot anions from pairing. r²SCAN, in an earlier build of our DFT code, then aged each by keeping whichever of over 100 local disturbances lowered it, and r²SCAN+rVV10 relaxed it to zero stress. This record uses 3 of them, with their atoms relaxed again in VASP.", "atoms_in_a_cell": {"Al": 28, "O": 70, "Si": 14}, "check_against_measurements": "These reactions missed our check against the literature, which is thin, and covers only H₂O and H₂ at Si–O, Ge–O, Si–Si and Si–N. With zero-point energies, r²SCAN+rVV10's lowest energies of reaction were 0.5 to 1.6 eV under four measured enthalpies, in silica, a sodium silicate and amorphous silicon, with one sign right. That mean error of 1.1 eV, or 530% of their size, misses both our first mark of 35% and the looser 0.3 eV that replaced it. Looking afterwards, we found each measured value between our lowest and typical ones, so these quickly made cells' most strained bonds are probably weaker than those that such measurements see. Only two of three measured orders were right, as H₂ came out harder to free from silicon than from its nitride. Two barriers met their mark of 25% on average, which says little: H₂'s release from silicon was 36% too high, and SiO₂'s typical barrier for H₂O matched a value that a model only extrapolates from the growth of cracks.", "known_errors": "In 14 such reactions of small molecules, all four functionals put the top too low against CCSD(T), by 0.16 to 0.23 eV on average (12 to 18%). So their agreement doesn't bound the error, and a rate may be 10³ to 10⁴ times too high at 25 °C, though tunnelling would raise the true one. Their energies of reaction were 0.03 to 0.05 eV off (4 to 8%). At 26 bonds in films, none of them a sulphide or selenide, our second DFT code agreed in r²SCAN+rVV10 to about 0.01 eV (1 to 2%). So did a 2×2×2 mesh, but for In₂O₃ and silicon's Si–Si, where it was 0.05 to 0.08 eV higher (3 to 13%). The search can miss the molecule's lowest pose near a bond, which leaves a barrier too low. The rest is by the learned potential. In a cell twice as wide, tops moved by 0.05 eV on average (3%) and products by 0.08 eV (13%), mostly down. The choice of random bonds leaves a typical value unsure by about 0.2 eV (11% of a top, and 27% of an energy of reaction), and a lowest value depends on these cells' few most strained bonds. The search is less sure in a film with a metal. In three of six such cases, twice the effort found a top or products 0.3 to 0.4 eV lower (about half the lowest values' mean size). It moved medians by up to 0.4 eV (45% of their mean size) for H₂O, and by up to 1.9 eV (160%) for HBr in Al₂O₃, so a large molecule's typical values in a dense film mean little.", "definitions": "The molecule H–Y splits across one of the film's bonds M–X, to give M–Y and X–H. Here M is Si, X is O, and Y is the molecule's O. In a silicate X may have no second Si, so that the reaction there cuts no bridge between two Si. Energies over the free gas include the strain of making room in a cell of fixed volume, which a surface would spare, and which can outweigh the bonds' own energies in a dense film or for a large molecule. The molecule reacts alone, inside the film. A second molecule, a surface, a charge or a radical can lower the barrier greatly. Other reactions, as where H goes to an atom that isn't bonded to M, weren't searched, and may be easier or end lower. These products too may lie lower once they have moved further apart. The top is the path's highest saddle, and the barrier counts from the lowest minimum found before it, which is usually the intact molecule near the bond or bound to M. Its way through the film to that minimum isn't included, and may be the slower step. The potential also proposed other forms of the molecule and of the products near the path's two ends, and the ways between those and the path weren't followed. The energy of reaction is that of the products' lowest form found. Where the film relaxed lower once the gas was taken away, energies count from that. Rates are for one bond, by harmonic transition-state theory, with no tunnelling or back reaction. Only the molecule, M, X and X's own H vibrate, none more softly than 60 cm⁻¹. A prefactor goes with the barrier as given, and so holds the zero-point term. The rate at 1 bar is the rate once there times the chance that a molecule is there, in equilibrium with an ideal gas, and free energies have each gas at 1 bar. The film needn't last at these temperatures.", "search": "The cells have 170 such bonds. The potential searched 24 at random, and 24 more whose tops or products were their cell's lowest in a quicker look at the rest. At the random ones it found a saddle at 19, products that didn't last at 3, no path at 1 and other bonds reacting too or instead at 1. Those counts aren't DFT's.", "summary_eV": {"the lowest top over the free gas": {"r²SCAN+rVV10": -0.44, "r²SCAN": -0.21, "rev-vdW-DF2": -0.13, "PBE0-D3(BJ)": -0.33, "note": "M and X stay bonded."}, "the barrier at the bond with the lowest top": {"r²SCAN+rVV10": 0.33, "r²SCAN": 0.31, "rev-vdW-DF2": 0.51, "PBE0-D3(BJ)": 0.34, "note": "M and X stay bonded."}, "the lowest energy of reaction": {"r²SCAN+rVV10": -1.08, "r²SCAN": -0.87, "rev-vdW-DF2": -0.83, "PBE0-D3(BJ)": -1.03}, "a typical top over the free gas": {"r²SCAN+rVV10": 1.32, "r²SCAN": 1.57, "rev-vdW-DF2": 1.35, "PBE0-D3(BJ)": 1.43, "note": "It's over 3 bonds. M and X stay bonded at 2 of them. A doubt at one of them: The path's stretches weren't all joined by saddles' own descents, so it may have a further hump. A doubt at one of them: The path's own end is only 0.06 eV under its top, so the way on to the products' lowest form may pass higher. A doubt at one of them: The path's stretches weren't all joined by saddles' own descents, so it may have a further hump."}, "a typical barrier": {"r²SCAN+rVV10": 2.35, "r²SCAN": 2.36, "rev-vdW-DF2": 2.19, "PBE0-D3(BJ)": 2.35, "note": "It's over 3 bonds. M and X stay bonded at 2 of them. A doubt at one of them: The path's stretches weren't all joined by saddles' own descents, so it may have a further hump. A doubt at one of them: The path's own end is only 0.06 eV under its top, so the way on to the products' lowest form may pass higher. A doubt at one of them: The path's stretches weren't all joined by saddles' own descents, so it may have a further hump."}, "a typical energy of reaction": {"r²SCAN+rVV10": 0.62, "r²SCAN": 0.88, "rev-vdW-DF2": 0.67, "PBE0-D3(BJ)": 0.73, "note": "It's over 3 bonds. M and X stay bonded at 2 of them."}}, "methods_agree_on": {"the sign of the lowest energy of reaction": true, "the sign of a typical energy of reaction": true, "the order of the bonds' tops": false, "the order of their energies of reaction": true}, "bonds": [{"cell": 1, "atoms_M_and_X": [109, 81], "chosen_for": "a low top", "outcome": "The path has one saddle. The barrier counts from another minimum of the molecule's, which lies 0.17 eV under the path's start. The molecule rests on another atom than M, and the barrier includes its move from there, where it may split more easily. M and X stay bonded in the products.", "over_the_free_gas_and_the_bare_film_eV": {"before the top": {"r²SCAN+rVV10": -0.77, "r²SCAN": -0.52, "rev-vdW-DF2": -0.64, "PBE0-D3(BJ)": -0.68}, "top": {"r²SCAN+rVV10": -0.44, "r²SCAN": -0.21, "rev-vdW-DF2": -0.13, "PBE0-D3(BJ)": -0.33}, "products": {"r²SCAN+rVV10": -0.56, "r²SCAN": -0.31, "rev-vdW-DF2": -0.35, "PBE0-D3(BJ)": -0.4}}, "barrier_eV": {"r²SCAN+rVV10": 0.33, "r²SCAN": 0.31, "rev-vdW-DF2": 0.51, "PBE0-D3(BJ)": 0.34}, "r²SCAN+rVV10": {"zero-point_energies_to_add_eV": {"before the top": 0.13, "top": 0.01, "products": 0.13}, "top's_imaginary_wavenumber_with_the_rest_of_the_film_held_per_cm": 159, "bare_film": {"M's_neighbours_Å": "O 1.61, O 1.61, O 1.62, O 1.70", "X's_neighbours_Å": "Si 1.61, Al 1.73", "angles_at_X_from_M_degrees": [122], "distances_Å": {"M–X": 1.61}, "Bader_charges": {"M": 3.24, "X": -1.62}, "gap_at_Γ_eV": {"r²SCAN+rVV10": 4.53, "PBE0-D3(BJ)": 6.51}}, "before the top": {"distances_Å": {"M–X": 1.63, "M–Y": 3.07, "Y–H": 0.99, "X–H": 2.89}, "Bader_charges": {"M": 3.23, "X": -1.62, "Y": -1.39, "H": 0.68}, "Y's_neighbours_Å": "H 0.99, H 1.00, Al 1.88", "other_bonds_changed": {"made": {"Al–O(Y)": 1, "Al–O": 2, "O–Si": 1}, "parted": {"Al–O": 1}}, "gap_at_Γ_eV": {"r²SCAN+rVV10": 4.47, "PBE0-D3(BJ)": 6.45}}, "top": {"distances_Å": {"M–X": 1.67, "M–Y": 2.65, "Y–H": 1.27, "X–H": 1.16}, "Bader_charges": {"M": 3.24, "X": -1.56, "Y": -1.41, "H": 0.65}, "other_bonds_changed": {"made": {"Al–O(Y)": 1, "Al–O": 2}, "parted": {"Al–O": 2}}, "gap_at_Γ_eV": {"r²SCAN+rVV10": 4.59, "PBE0-D3(BJ)": 6.58}}, "products": {"distances_Å": {"M–X": 1.74, "M–Y": 2.01, "Y–H": 2.12, "X–H": 0.97}, "Bader_charges": {"M": 3.25, "X": -1.49, "Y": -1.49, "H": 0.66}, "Y's_neighbours_Å": "H 0.98, Al 1.84, Si 2.01", "other_bonds_changed": {"made": {"Al–O(Y)": 1, "Al–O": 2}, "parted": {"Al–O": 3}}, "gap_at_Γ_eV": {"r²SCAN+rVV10": 4.73, "PBE0-D3(BJ)": 6.72}}, "atoms_about_M_at_the_top_Å": "Si(M) 0.00 0.00 0.00; O -1.38 0.76 0.22; O 0.86 -0.05 1.36; O -0.07 -1.52 -0.62; O(X) 0.90 0.68 -1.23; H(H) 0.99 1.70 -0.69; O(Y) 0.71 2.54 0.23; H 1.03 2.20 1.09; Al 1.86 -1.41 1.69; Al 1.73 -0.23 -2.62; O -1.10 0.90 -3.24; O 0.37 -1.15 -3.44; O 3.13 -0.71 -1.75; Al 1.00 4.28 -0.13; O 2.32 1.18 -3.61; O 2.83 2.70 2.13; Al 3.60 2.72 0.60; O -0.94 4.51 0.16; O 2.75 3.74 -0.55", "rates": {"25 °C": {"log10_prefactor_per_s": 14.8, "log10_rate_once_there_per_s": 9.1, "log10_rate_at_1_bar_per_s": 9.1, "its_range_over_the_methods": [6.1, 9.1], "free_energy_of_reaction_eV": 0.03}, "400 °C": {"log10_prefactor_per_s": 13.8, "log10_rate_once_there_per_s": 11.3, "log10_rate_at_1_bar_per_s": 7.8, "its_range_over_the_methods": [5.5, 7.8], "free_energy_of_reaction_eV": 0.67}, "900 °C": {"log10_prefactor_per_s": 13.6, "log10_rate_once_there_per_s": 12.1, "log10_rate_at_1_bar_per_s": 6.6, "its_range_over_the_methods": [5.2, 6.6], "free_energy_of_reaction_eV": 1.48}}}}, {"cell": 1, "atoms_M_and_X": [110, 75], "chosen_for": "being typical", "outcome": "The path has one saddle. The molecule rests on another atom than M, and the barrier includes its move from there, where it may split more easily. With the rest of the film held, the reacting atoms have no unstable vibration at the top, so their softest stands in for it, and any rate is rougher. M and X stay bonded in the products.", "over_the_free_gas_and_the_bare_film_eV": {"before the top": {"r²SCAN+rVV10": -0.97, "r²SCAN": -0.71, "rev-vdW-DF2": -0.78, "PBE0-D3(BJ)": -0.83}, "top": {"r²SCAN+rVV10": 1.2, "r²SCAN": 1.47, "rev-vdW-DF2": 1.25, "PBE0-D3(BJ)": 1.29}, "products": {"r²SCAN+rVV10": 0.86, "r²SCAN": 1.13, "rev-vdW-DF2": 0.92, "PBE0-D3(BJ)": 0.93}}, "barrier_eV": {"r²SCAN+rVV10": 2.17, "r²SCAN": 2.18, "rev-vdW-DF2": 2.02, "PBE0-D3(BJ)": 2.12}, "r²SCAN+rVV10": {"zero-point_energies_to_add_eV": {"before the top": 0.16, "top": 0.07, "products": 0.14}, "bare_film": {"M's_neighbours_Å": "O 1.59, O 1.61, O 1.66, O 1.68", "X's_neighbours_Å": "Si 1.66, Al 1.83, Al 1.97", "angles_at_X_from_M_degrees": [106, 116], "distances_Å": {"M–X": 1.66}, "Bader_charges": {"M": 3.22, "X": -1.66}, "gap_at_Γ_eV": {"r²SCAN+rVV10": 4.53, "PBE0-D3(BJ)": 6.51}}, "before the top": {"distances_Å": {"M–X": 1.68, "M–Y": 3.54, "Y–H": 0.99, "X–H": 2.94}, "Bader_charges": {"M": 3.23, "X": -1.67, "Y": -1.4, "H": 0.67}, "Y's_neighbours_Å": "H 0.98, H 0.99, Al 1.85", "other_bonds_changed": {"made": {"Al–O(Y)": 1}, "parted": {"Al–O": 1}}, "gap_at_Γ_eV": {"r²SCAN+rVV10": 4.57, "PBE0-D3(BJ)": 6.54}}, "top": {"distances_Å": {"M–X": 1.65, "M–Y": 2.54, "Y–H": 2.15, "X–H": 0.99}, "Bader_charges": {"M": 3.22, "X": -1.55, "Y": -1.43, "H": 0.7}, "other_bonds_changed": {"made": {"Al–O(Y)": 1, "Al–O": 2}, "parted": {"Al–O(X)": 1, "Al–O": 2}}, "gap_at_Γ_eV": {"r²SCAN+rVV10": 4.56, "PBE0-D3(BJ)": 6.5}}, "products": {"distances_Å": {"M–X": 1.72, "M–Y": 1.83, "Y–H": 2.36, "X–H": 0.99}, "Bader_charges": {"M": 3.24, "X": -1.52, "Y": -1.48, "H": 0.67}, "Y's_neighbours_Å": "H 0.97, Si 1.83, Al 1.86", "other_bonds_changed": {"made": {"Al–O(Y)": 1, "Al–O": 2}, "parted": {"Al–O(X)": 1, "Al–O": 2}}, "gap_at_Γ_eV": {"r²SCAN+rVV10": 4.58, "PBE0-D3(BJ)": 6.53}}, "atoms_about_M_at_the_top_Å": "Si(M) 0.00 0.00 0.00; O -0.07 -1.28 -0.94; O(X) 0.33 1.29 -0.97; O -0.93 -0.22 1.34; O 1.31 0.20 1.04; H(H) -0.29 2.06 -0.87; O(Y) -2.17 1.33 -0.11; Al 0.56 -0.64 2.59; Al -1.88 1.32 1.61; O -0.24 2.37 1.59; O 2.55 -1.12 -0.79; Al 1.50 1.99 1.50; Al 1.33 -2.52 -0.71; H -2.61 2.02 -0.62; Al 0.78 1.84 -2.77; O -2.49 -0.54 -2.35; O 1.89 0.39 -3.02; O -0.42 0.61 -3.68; O 2.20 3.10 0.33; O -0.31 3.13 -2.17; O -2.48 2.86 2.41; O -4.59 0.10 -0.75", "rates": {"25 °C": {"log10_prefactor_per_s": 14.2, "log10_rate_once_there_per_s": -22.5, "log10_rate_at_1_bar_per_s": -22.5, "its_range_over_the_methods": [-22.7, -20.0], "free_energy_of_reaction_eV": 1.45}, "400 °C": {"log10_prefactor_per_s": 13.8, "log10_rate_once_there_per_s": -2.4, "log10_rate_at_1_bar_per_s": -4.6, "its_range_over_the_methods": [-6.7, -4.6], "free_energy_of_reaction_eV": 2.09}, "900 °C": {"log10_prefactor_per_s": 13.8, "log10_rate_once_there_per_s": 4.5, "log10_rate_at_1_bar_per_s": -0.5, "its_range_over_the_methods": [-1.6, -0.5], "free_energy_of_reaction_eV": 2.91}}}, "doubts": ["Some of these results are doubtful; see the notes after them."], "notes_on_the_results": {"doubts": ["The path's stretches weren't all joined by saddles' own descents, so it may have a further hump."]}}, {"cell": 1, "atoms_M_and_X": [112, 44], "chosen_for": "a low top", "outcome": "The path has one saddle. The molecule rests on another atom than M, and the barrier includes its move from there, where it may split more easily. M and X stay bonded in the products.", "over_the_free_gas_and_the_bare_film_eV": {"before the top": {"r²SCAN+rVV10": -1.05, "r²SCAN": -0.79, "rev-vdW-DF2": -0.9, "PBE0-D3(BJ)": -0.9}, "top": {"r²SCAN+rVV10": -0.37, "r²SCAN": -0.1, "rev-vdW-DF2": -0.27, "PBE0-D3(BJ)": -0.19}, "products": {"r²SCAN+rVV10": -0.58, "r²SCAN": -0.31, "rev-vdW-DF2": -0.53, "PBE0-D3(BJ)": -0.42}}, "barrier_eV": {"r²SCAN+rVV10": 0.67, "r²SCAN": 0.68, "rev-vdW-DF2": 0.62, "PBE0-D3(BJ)": 0.71}, "r²SCAN+rVV10": {"zero-point_energies_to_add_eV": {"before the top": 0.13, "top": 0.1, "products": 0.11}, "top's_imaginary_wavenumber_with_the_rest_of_the_film_held_per_cm": 339, "bare_film": {"M's_neighbours_Å": "O 1.57, O 1.59, O 1.66, O 1.69", "X's_neighbours_Å": "Si 1.57, Al 1.75", "angles_at_X_from_M_degrees": [147], "distances_Å": {"M–X": 1.57}, "Bader_charges": {"M": 3.24, "X": -1.62}, "gap_at_Γ_eV": {"r²SCAN+rVV10": 4.53, "PBE0-D3(BJ)": 6.51}}, "before the top": {"distances_Å": {"M–X": 1.59, "M–Y": 2.99, "Y–H": 1.01, "X–H": 1.62}, "Bader_charges": {"M": 3.24, "X": -1.61, "Y": -1.39, "H": 0.68}, "Y's_neighbours_Å": "H 0.97, H 1.01, Al 1.90", "other_bonds_changed": {"made": {"Al–O(Y)": 1, "Al–O": 1}}, "gap_at_Γ_eV": {"r²SCAN+rVV10": 4.42, "PBE0-D3(BJ)": 6.39}}, "top": {"distances_Å": {"M–X": 1.67, "M–Y": 2.49, "Y–H": 2.05, "X–H": 0.99}, "Bader_charges": {"M": 3.23, "X": -1.53, "Y": -1.42, "H": 0.68}, "other_bonds_changed": {"made": {"Al–O(Y)": 1, "Al–O": 1}}, "gap_at_Γ_eV": {"r²SCAN+rVV10": 4.11, "PBE0-D3(BJ)": 6.07}}, "products": {"distances_Å": {"M–X": 1.69, "M–Y": 1.9, "Y–H": 2.67, "X–H": 1.01}, "Bader_charges": {"M": 3.24, "X": -1.53, "Y": -1.48, "H": 0.67}, "Y's_neighbours_Å": "H 0.98, Si 1.90, Al 1.97", "other_bonds_changed": {"made": {"Al–O(Y)": 1, "Al–O": 1}}, "gap_at_Γ_eV": {"r²SCAN+rVV10": 4.22, "PBE0-D3(BJ)": 6.19}}, "atoms_about_M_at_the_top_Å": "Si(M) 0.00 0.00 0.00; O 0.99 0.21 1.21; O -1.33 -0.95 0.00; O(X) -0.32 1.24 -1.07; O 0.82 -1.14 -0.94; H(H) -1.28 1.41 -0.90; O(Y) -1.60 1.54 1.13; Al -0.57 -2.40 -0.90; H -2.12 0.78 1.43; Al 0.44 2.79 -1.75; O 2.12 2.03 -1.82; O -2.73 0.79 -2.03; O 1.18 3.37 -0.04; O -1.01 3.91 -0.69; Al -2.00 2.87 2.32; O -0.92 2.98 -3.13; O -0.59 3.92 1.97; Al -2.35 1.94 -3.31; O -3.27 1.69 3.05", "rates": {"25 °C": {"log10_prefactor_per_s": 13.2, "log10_rate_once_there_per_s": 1.8, "log10_rate_at_1_bar_per_s": 1.8, "its_range_over_the_methods": [1.2, 2.6], "free_energy_of_reaction_eV": 0.0}, "400 °C": {"log10_prefactor_per_s": 13.1, "log10_rate_once_there_per_s": 8.1, "log10_rate_at_1_bar_per_s": 6.8, "its_range_over_the_methods": [4.8, 6.8], "free_energy_of_reaction_eV": 0.64}, "900 °C": {"log10_prefactor_per_s": 13.1, "log10_rate_once_there_per_s": 10.2, "log10_rate_at_1_bar_per_s": 6.1, "its_range_over_the_methods": [4.9, 6.1], "free_energy_of_reaction_eV": 1.47}}}}, {"cell": 2, "atoms_M_and_X": [100, 47], "chosen_for": "being typical", "outcome": "The path has one saddle. The barrier counts from another minimum of the molecule's, which lies 0.45 eV under the path's start. The molecule rests on another atom than M, and the barrier includes its move from there, where it may split more easily. With the rest of the film held, the reacting atoms have no unstable vibration at the top, so their softest stands in for it, and any rate is rougher. The products' lowest form is 0.78 eV under the path's own end. M and X stay bonded in the products.", "over_the_free_gas_and_the_bare_film_eV": {"before the top": {"r²SCAN+rVV10": -0.68, "r²SCAN": -0.43, "rev-vdW-DF2": -0.47, "PBE0-D3(BJ)": -0.6}, "top": {"r²SCAN+rVV10": 1.55, "r²SCAN": 1.81, "rev-vdW-DF2": 1.63, "PBE0-D3(BJ)": 1.66}, "products": {"r²SCAN+rVV10": 0.74, "r²SCAN": 1.0, "rev-vdW-DF2": 0.84, "PBE0-D3(BJ)": 0.83}}, "barrier_eV": {"r²SCAN+rVV10": 2.23, "r²SCAN": 2.24, "rev-vdW-DF2": 2.09, "PBE0-D3(BJ)": 2.26}, "r²SCAN+rVV10": {"zero-point_energies_to_add_eV": {"before the top": 0.12, "top": 0.12, "products": 0.14}, "bare_film": {"M's_neighbours_Å": "O 1.60, O 1.60, O 1.65, O 1.65", "X's_neighbours_Å": "Si 1.60, Si 1.64", "angles_at_X_from_M_degrees": [137], "distances_Å": {"M–X": 1.6}, "Bader_charges": {"M": 3.25, "X": -1.64}, "gap_at_Γ_eV": {"r²SCAN+rVV10": 4.51, "PBE0-D3(BJ)": 6.47}}, "before the top": {"distances_Å": {"M–X": 1.6, "M–Y": 2.9, "Y–H": 1.04, "X–H": 2.91}, "Bader_charges": {"M": 3.25, "X": -1.64, "Y": -1.34, "H": 0.65}, "Y's_neighbours_Å": "H 0.97, H 1.04, Al 2.04", "other_bonds_changed": {"made": {"Al–O(Y)": 1}}, "gap_at_Γ_eV": {"r²SCAN+rVV10": 4.49, "PBE0-D3(BJ)": 6.45}}, "top": {"distances_Å": {"M–X": 1.75, "M–Y": 2.2, "Y–H": 2.1, "X–H": 0.98}, "Bader_charges": {"M": 3.23, "X": -1.51, "Y": -1.49, "H": 0.67}, "other_bonds_changed": {"made": {"Al–O(Y)": 1}}, "gap_at_Γ_eV": {"r²SCAN+rVV10": 4.36, "PBE0-D3(BJ)": 6.32}}, "products": {"distances_Å": {"M–X": 1.74, "M–Y": 1.84, "Y–H": 3.28, "X–H": 0.98}, "Bader_charges": {"M": 3.25, "X": -1.52, "Y": -1.53, "H": 0.68}, "Y's_neighbours_Å": "H 1.00, Si 1.84, Al 1.92", "other_bonds_changed": {"made": {"Al–O(Y)": 1}}, "gap_at_Γ_eV": {"r²SCAN+rVV10": 4.46, "PBE0-D3(BJ)": 6.42}}, "atoms_about_M_at_the_top_Å": "Si(M) 0.00 0.00 0.00; O -1.00 1.23 -0.39; O 0.95 -0.11 -1.32; O -0.64 -1.51 0.24; O(X) 1.28 0.08 1.19; H(H) 0.88 -0.36 1.97; O(Y) -0.92 0.73 1.86; Si 0.47 -0.39 -2.89; Al -1.09 2.47 1.27; H -0.71 0.66 2.83; Al -2.84 1.01 -0.20; O 1.87 -2.50 0.08; Si 2.00 1.50 1.96; O 0.98 2.68 1.43; O -3.11 -0.46 0.69; O -2.81 2.56 0.60; O 3.34 1.72 1.15; Al 2.65 -2.40 1.63; O 1.06 -2.99 2.41; O 3.43 -0.92 2.05; O 1.90 1.16 3.50; Al -3.39 -0.84 2.54; O -1.24 3.14 2.86; O -0.59 0.52 4.50; O -3.35 0.87 3.29", "rates": {"25 °C": {"log10_prefactor_per_s": 12.5, "log10_rate_once_there_per_s": -25.1, "log10_rate_at_1_bar_per_s": -25.2, "its_range_over_the_methods": [-27.8, -24.7], "free_energy_of_reaction_eV": 1.34}, "400 °C": {"log10_prefactor_per_s": 12.6, "log10_rate_once_there_per_s": -4.1, "log10_rate_at_1_bar_per_s": -8.1, "its_range_over_the_methods": [-10.1, -8.1], "free_energy_of_reaction_eV": 2.01}, "900 °C": {"log10_prefactor_per_s": 12.6, "log10_rate_once_there_per_s": 3.0, "log10_rate_at_1_bar_per_s": -2.8, "its_range_over_the_methods": [-4.0, -2.8], "free_energy_of_reaction_eV": 2.87}}}, "doubts": ["Some of these results are doubtful; see the notes after them."], "notes_on_the_results": {"doubts": ["The path's own end is only 0.06 eV under its top, so the way on to the products' lowest form may pass higher."]}}, {"cell": 3, "atoms_M_and_X": [101, 37], "chosen_for": "being typical", "outcome": "The path has 2 saddles. The barrier counts from another minimum of the molecule's, which lies 0.52 eV under the path's start. The molecule rests on another atom than M, and the barrier includes its move from there, where it may split more easily.", "over_the_free_gas_and_the_bare_film_eV": {"before the top": {"r²SCAN+rVV10": -1.44, "r²SCAN": -1.21, "rev-vdW-DF2": -1.28, "PBE0-D3(BJ)": -1.32}, "top": {"r²SCAN+rVV10": 1.21, "r²SCAN": 1.44, "rev-vdW-DF2": 1.16, "PBE0-D3(BJ)": 1.35}, "products": {"r²SCAN+rVV10": 0.27, "r²SCAN": 0.52, "rev-vdW-DF2": 0.24, "PBE0-D3(BJ)": 0.43}}, "barrier_eV": {"r²SCAN+rVV10": 2.64, "r²SCAN": 2.65, "rev-vdW-DF2": 2.45, "PBE0-D3(BJ)": 2.67}, "r²SCAN+rVV10": {"zero-point_energies_to_add_eV": {"before the top": 0.13, "top": 0.0, "products": 0.12}, "top's_imaginary_wavenumber_with_the_rest_of_the_film_held_per_cm": 674, "each_step's_start,_saddle_and_end_over_the_path's_start,_at_the_search's_settings,_eV": [[0.0, 2.1, 1.18], [1.56, 1.57, 1.19]], "bare_film": {"M's_neighbours_Å": "O 1.58, O 1.61, O 1.63, O 1.68", "X's_neighbours_Å": "Si 1.61, Si 1.63", "angles_at_X_from_M_degrees": [144], "distances_Å": {"M–X": 1.61}, "Bader_charges": {"M": 3.25, "X": -1.64}, "gap_at_Γ_eV": {"r²SCAN+rVV10": 4.63, "PBE0-D3(BJ)": 6.62}}, "before the top": {"distances_Å": {"M–X": 1.62, "M–Y": 4.15, "Y–H": 0.99, "X–H": 4.76}, "Bader_charges": {"M": 3.25, "X": -1.64, "Y": -1.39, "H": 0.68}, "Y's_neighbours_Å": "H 0.97, H 0.99, Al 1.94", "other_bonds_changed": {"made": {"Al–O(Y)": 1}}, "gap_at_Γ_eV": {"r²SCAN+rVV10": 4.51, "PBE0-D3(BJ)": 6.49}}, "top": {"distances_Å": {"M–X": 1.83, "M–Y": 1.79, "Y–H": 1.19, "X–H": 1.21}, "Bader_charges": {"M": 3.25, "X": -1.56, "Y": -1.4, "H": 0.63}, "other_bonds_changed": {"made": {"Al–O": 1}}, "gap_at_Γ_eV": {"r²SCAN+rVV10": 4.56, "PBE0-D3(BJ)": 6.55}}, "products": {"distances_Å": {"M–X": 2.76, "M–Y": 1.66, "Y–H": 2.3, "X–H": 0.98}, "Bader_charges": {"M": 3.23, "X": -1.49, "Y": -1.48, "H": 0.66}, "Y's_neighbours_Å": "H 0.97, Si 1.66", "gap_at_Γ_eV": {"r²SCAN+rVV10": 4.62, "PBE0-D3(BJ)": 6.6}}, "atoms_about_M_at_the_top_Å": "Si(M) 0.00 0.00 0.00; O 0.90 1.01 -0.93; O -1.42 -0.19 -0.82; O 0.36 -1.64 -0.30; O(Y) -0.87 0.87 1.31; O(X) 1.16 0.10 1.41; H(H) 0.16 0.62 1.84; H -1.72 0.54 1.65; Al -1.22 -2.12 -1.21; O 2.89 -0.97 -0.66; Si 1.98 -0.58 2.65; O 0.69 3.01 1.75; O 0.96 -1.58 3.39; O 3.22 -1.39 1.98; Al -0.34 2.86 3.16; O 2.36 0.58 3.64; O -1.89 2.13 3.42", "rates": {"25 °C": {"log10_prefactor_per_s": 14.9, "log10_rate_once_there_per_s": -29.8, "log10_rate_at_1_bar_per_s": -29.8, "its_range_over_the_methods": [-30.3, -26.5], "free_energy_of_reaction_eV": 0.84}, "400 °C": {"log10_prefactor_per_s": 13.9, "log10_rate_once_there_per_s": -5.9, "log10_rate_at_1_bar_per_s": -5.9, "its_range_over_the_methods": [-6.2, -4.5], "free_energy_of_reaction_eV": 1.46}, "900 °C": {"log10_prefactor_per_s": 13.6, "log10_rate_once_there_per_s": 2.2, "log10_rate_at_1_bar_per_s": -0.1, "its_range_over_the_methods": [-1.1, 0.1], "free_energy_of_reaction_eV": 2.25}}}, "doubts": ["Some of these results are doubtful; see the notes after them."], "notes_on_the_results": {"doubts": ["The path's stretches weren't all joined by saddles' own descents, so it may have a further hump."]}}, {"cell": 3, "atoms_M_and_X": [109, 40], "chosen_for": "low products", "outcome": "The path has 2 saddles. The molecule rests on another atom than M, and the barrier includes its move from there, where it may split more easily.", "over_the_free_gas_and_the_bare_film_eV": {"before the top": {"r²SCAN+rVV10": -1.72, "r²SCAN": -1.5, "rev-vdW-DF2": -1.6, "PBE0-D3(BJ)": -1.63}, "top": {"r²SCAN+rVV10": 0.27, "r²SCAN": 0.5, "rev-vdW-DF2": 0.29, "PBE0-D3(BJ)": 0.41}, "products": {"r²SCAN+rVV10": -1.08, "r²SCAN": -0.87, "rev-vdW-DF2": -0.83, "PBE0-D3(BJ)": -1.03}}, "barrier_eV": {"r²SCAN+rVV10": 1.99, "r²SCAN": 2.0, "rev-vdW-DF2": 1.89, "PBE0-D3(BJ)": 2.03}, "r²SCAN+rVV10": {"zero-point_energies_to_add_eV": {"before the top": 0.12, "top": -0.01, "products": 0.08}, "top's_imaginary_wavenumber_with_the_rest_of_the_film_held_per_cm": 835, "each_step's_start,_saddle_and_end_over_the_path's_start,_at_the_search's_settings,_eV": [[0.0, 1.98, 1.48], [1.47, 1.55, 0.67]], "bare_film": {"M's_neighbours_Å": "O 1.57, O 1.61, O 1.65, O 1.76", "X's_neighbours_Å": "Si 1.61, Al 1.76", "angles_at_X_from_M_degrees": [113], "distances_Å": {"M–X": 1.61}, "Bader_charges": {"M": 3.22, "X": -1.62}, "gap_at_Γ_eV": {"r²SCAN+rVV10": 4.63, "PBE0-D3(BJ)": 6.62}}, "before the top": {"distances_Å": {"M–X": 1.63, "M–Y": 3.68, "Y–H": 1.01, "X–H": 1.62}, "Bader_charges": {"M": 3.23, "X": -1.61, "Y": -1.37, "H": 0.69}, "Y's_neighbours_Å": "H 0.97, H 1.01, Al 1.93", "other_bonds_changed": {"made": {"Al–O(Y)": 1, "Al–O": 1}}, "gap_at_Γ_eV": {"r²SCAN+rVV10": 4.65, "PBE0-D3(BJ)": 6.63}}, "top": {"distances_Å": {"M–X": 1.73, "M–Y": 1.94, "Y–H": 1.22, "X–H": 1.19}, "Bader_charges": {"M": 3.22, "X": -1.54, "Y": -1.37, "H": 0.64}, "other_bonds_changed": {"made": {"Al–O": 2}}, "gap_at_Γ_eV": {"r²SCAN+rVV10": 4.53, "PBE0-D3(BJ)": 6.53}}, "products": {"distances_Å": {"M–X": 3.08, "M–Y": 1.6, "Y–H": 3.19, "X–H": 0.96}, "Bader_charges": {"M": 3.23, "X": -1.42, "Y": -1.52, "H": 0.64}, "Y's_neighbours_Å": "H 1.03, Si 1.60", "other_bonds_changed": {"made": {"Al–O": 2}, "parted": {"Al–O": 1}}, "gap_at_Γ_eV": {"r²SCAN+rVV10": 4.7, "PBE0-D3(BJ)": 6.67}}, "atoms_about_M_at_the_top_Å": "Si(M) 0.00 0.00 0.00; O 0.01 1.24 -1.08; O 0.84 0.82 1.21; O(X) -1.12 -0.58 1.18; O 1.13 -1.25 -0.55; O(Y) -1.38 -0.98 -0.95; H(H) -1.69 -1.02 0.23; H -2.03 -0.49 -1.48; Al 1.79 -0.11 2.39; Al -1.13 0.04 2.85; O -1.17 1.78 2.63; O -1.54 0.54 -3.42; O 0.00 -1.72 -3.45; Si -1.32 -0.94 -3.91; O -1.62 -1.71 3.62; O -2.55 -1.89 -3.45", "rates": {"25 °C": {"log10_prefactor_per_s": 14.8, "log10_rate_once_there_per_s": -18.9, "log10_rate_at_1_bar_per_s": -18.9, "its_range_over_the_methods": [-19.5, -17.2], "free_energy_of_reaction_eV": -0.55}, "400 °C": {"log10_prefactor_per_s": 13.9, "log10_rate_once_there_per_s": -1.0, "log10_rate_at_1_bar_per_s": -1.0, "its_range_over_the_methods": [-1.3, -0.3], "free_energy_of_reaction_eV": 0.06}, "900 °C": {"log10_prefactor_per_s": 13.7, "log10_rate_once_there_per_s": 5.1, "log10_rate_at_1_bar_per_s": 3.9, "its_range_over_the_methods": [2.9, 3.9], "free_energy_of_reaction_eV": 0.83}}}, "doubts": ["Some of these results are doubtful; see the notes after them."], "notes_on_the_results": {"doubts": ["The path's stretches weren't all joined by saddles' own descents, so it may have a further hump."]}}], "run_times": ["r²SCAN+rVV10 relaxation of the film alone, in VASP, 3 runs (112 atoms): 148 to 223 s each on 16 vCPUs (AMD EPYC).", "a search for the reaction's paths with the learned potential PET-MAD and D3(BJ), 3 runs (115 atoms): 5,909 to 7,144 s each on 8 vCPUs (AMD EPYC).", "r²SCAN+rVV10 search for the saddle and its two sides, in VASP, with the learned potential PET-MAD choosing the steps, 6 runs (115 atoms): 955 to 5,540 s each on 16 vCPUs (AMD EPYC, Intel Xeon).", "r²SCAN+rVV10 relaxation of the products, in VASP, with the learned potential PET-MAD choosing the steps, 6 runs (115 atoms): 154 to 301 s each on 16 vCPUs (AMD EPYC, Intel Xeon).", "single points in r²SCAN+rVV10, then rev-vdW-DF2, then r²SCAN, then PBE0-D3(BJ), in VASP, 22 runs (3 to 115 atoms): 158 to 2,241 s each on 16 vCPUs (AMD EPYC, Intel Xeon).", "r²SCAN+rVV10 vibrations of the reacting atoms, by finite differences, in VASP, 24 runs (112 to 115 atoms): 444 to 2,307 s each on 16 vCPUs (AMD EPYC, Intel Xeon).", "r²SCAN+rVV10 single points with no spin, opposed spins and as a triplet, in VASP, 12 runs (115 atoms): 362 to 1,532 s each on 16 vCPUs (AMD EPYC, Intel Xeon).", "r²SCAN+rVV10 relaxation of the film once the gas is taken out, in VASP, with the learned potential PET-MAD choosing the steps, 6 runs (112 atoms): 283 to 677 s each on 16 vCPUs (AMD EPYC, Intel Xeon).", "r²SCAN+rVV10 relaxation and vibrations of the free gas, in VASP (3 atoms): 507 s on 16 vCPUs (Intel Xeon)."]}